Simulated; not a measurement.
{"formula": "Ba4AuIn2", "space_group": "I4/mmm", "property": "Mössbauer parameters", "of": {"nucleus": "197Au"}, "method": {"name": "r²SCAN", "program": "dft", "known_error": "Those of linear gold(I) were 11 to 38% too small, and those of square-planar gold(III) up to 1.9 mm/s off, most of all where the measured one is near zero. These runs use the DFT code's usual PAW data, as the ground state did."}, "notes": ["The hyperfine field rests on the calculated magnetic order, leaves out its orbital and dipolar parts, which can be as large, and isn't given as a value. It has hardly been tested at this nucleus, and may be several times off.", "Spin–orbit coupling is left out, which can move the gradients at and beside Au and In. In our tests it moved some heavy elements' by next to nothing, and Bi's in Bi₂Se₃ by over half.", "The gradients are those of the magnetic state, whose order, uneven filling of the orbitals or slight distortion can give a site a gradient or an asymmetry that the structure's symmetry forbids.", "The line was fitted to shifts from −1.47 to +2.45 mm/s, so one outside that range may be further off."], "caution": "The crystal's structure or ground state is in some doubt; see the notes after the results.", "structure": {"cell": {"a": 5.702, "c": 17.366}, "sites": [["Ba", "8g", 0, 0.5, 0.1201], ["Au", "2a", 0, 0, 0], ["In", "4e", 0, 0, 0.2529]], "relaxed_in": "r²SCAN", "starting_structure": "a calculated one from the Alexandria database"}, "values": {"sites": {"Au": {"isomer_shift_mm_per_s": null, "quadrupole_splitting_mm_per_s": -0.61, "Vzz_1e21_V_per_m2": -5.74, "asymmetry": 0, "Vzz_axis": "along c", "contact_hyperfine_field_T": null}}}, "ground_state": {"method": "r²SCAN", "program": "dft", "energy_above_hull_meV_per_atom": 62, "magnetic_order": "ferromagnetic", "kind_of_order_is_decided_in_this_method": false}, "notes_on_the_results": {"notes": ["The parameters are for atoms at rest. Velocities are for the γ ray of 77.3 keV. The splitting has the sign of eQVzz, for the ground level's tabulated quadrupole moment Q of +547 mb (Stone, IAEA, INDC(NDS)-0833, 2021).", "At Au the isomer shift comes out as +7.14 mm/s.", "At Au the calculation gives a contact hyperfine field of −9.1 T, counted as positive along the crystal's net spin moment.", "By Löwdin's projections in the DFT code, Au's d orbitals hold 9.74 electrons, and dxy + dx²−y² − (dxz + dyz)/2 − dz² is −0.01, with z along the axis of Vzz. These counts move charge from anions to cations, so they compare only between sites with like neighbours, and to about 0.03 electron. A positive imbalance makes Vzz more positive, but uneven p orbitals, which aren't counted, often outweigh it.", "The isomer shift is against a source in Pt, from the density at the nucleus by a straight line that is fitted to the measured shifts of 12 sites. It misses those by nearly a fifth of their range, so the shift isn't given as a value.", "The remaining notes are on the crystal's structure and ground state.", "The magnetic order is undecided, since a rougher run with opposed spins, which are slight within the atomic spheres, ended near or below parallel spins and wasn't followed up. DFT often gives a metal weak moments that the real one lacks, so this one's may not be real."]}, "run_times": {"this_property": ["r²SCAN single point with electric field gradients (7 atoms, 1,600 k-points, spin-polarised): 75 s on 16 vCPUs (Intel Xeon).", "r²SCAN single point with electric field gradients on a coarser k-mesh as a check (7 atoms, 800 k-points, spin-polarised): 87 s on 4 vCPUs (Intel Xeon).", "r²SCAN single point (7 atoms, 288 k-points, spin-polarised): 69 s on 4 vCPUs (Intel Xeon).", "Together these used 30 vCPU-minutes."]}}